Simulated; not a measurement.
{"formula": "Li2CuCl4", "space_group": "C2/m", "property": "magnetic ground state among collinear orders", "method": {"name": "r²SCAN+U (U = 3 eV on Cu)", "program": "dft", "known_error": "It can choose the wrong order, or give one to a crystal that really has none, and on three antiferromagnets of divalent Cu in our tests, r²SCAN with a U made the strongest coupling 1.3 to 1.9 times the measured one. Its competing phases and elements may have used any of our builds. Put on one zero, their energies agreed within 0.13 meV per atom in nine of ten, but about one magnetic run in fifty ended in another state."}, "notes": ["The moments are spins alone, and a site's is that within a sphere whose radius is about 0.4 of its atom's shortest bond.", "A label such as Cl1 counts that element's sites, in the structure's order.", "In our tests on five chlorides and bromides, the gap in r²SCAN with a U was up to 1.5 eV too narrow."], "caution": "Some of these results are doubtful; see the notes after them.", "values": {"magnetic_order": "antiferromagnetic", "kind_of_order_is_decided_in_this_method": true, "net_moment_μB_per_formula_unit": 0.0, "site_moments_μB": {"Cu": [0.6, -0.6], "Cl1": [0.08, -0.08], "Cl2": [0.08, -0.08]}, "list_of_orders": [{"order": "the ground state's order (spins opposed in all of the Cu–Cu pairs at 3.68 Å and none at 6.17 Å)", "energy_meV_per_magnetic_atom": -4.9}, {"order": "spins opposed in half of the Cu–Cu pairs at 3.68 Å and half at 6.17 Å", "energy_meV_per_magnetic_atom": -4.6}, {"order": "spins opposed in none of the Cu–Cu pairs at 3.68 Å and all at 6.17 Å", "energy_meV_per_magnetic_atom": -4.3}, {"order": "spins opposed in none of the Cu–Cu pairs at 3.68 Å and half at 6.17 Å", "energy_meV_per_magnetic_atom": -2.4}, {"order": "parallel spins", "energy_meV_per_magnetic_atom": 0}]}, "structure": {"cell": {"a": 7.347, "b": 9.919, "c": 3.683, "beta": 93.72}, "sites": [["Li", "4e", 0.25, 0.25, 0], ["Cu", "2c", 0, 0, 0.5], ["Cl", "4h", 0, 0.235, 0.5], ["Cl", "4i", 0.2379, 0, 0.9375]], "relaxed_in": "r²SCAN+U (U = 3 eV on Cu)", "starting_structure": "a calculated one, made by putting other elements into a structure from the Materials Project or the Crystallography Open Database and relaxing it with the learned potential PET-OMat"}, "ground_state": {"method": "r²SCAN+U", "program": "dft", "energy_above_hull_meV_per_atom": 9}, "notes_on_the_results": {"notes": ["By their coarse meshes of k-points, the list's energies can be several meV off.", "Spins are opposed in all of the Cu–Cu pairs at 3.68 Å. The spins form alternating (001) layers, 3.7 Å apart.", "This is the lowest state found from nine collinear starts. The list's distances and energies, per Cu, are from rougher runs with fewer k-points, on the structure relaxed from parallel spins. With the full k-points, and relaxed only where that promised a gain, this state lies 4.9 meV per Cu below parallel spins. Relaxing this order promised next to no gain, so its structure is the one to which the parallel start relaxed. The list leaves out further states, from −2.1 up.", "The electrons with a U may settle in several states, and this is the lowest that a search found in this cell."]}}